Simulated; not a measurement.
{"formula": "SnB4S7", "space_group": "Pmn2_1", "property": "lattice thermal conductivity", "of": {"temperature_K": 600}, "method": {"name": "the phonons' Boltzmann equation with three-phonon, four-phonon and isotope scattering, and wave-like tunnelling between branches, on forces from r²SCAN", "program": "The DFT code, phono3py 4.13 and FourPhonon 1.3, with our own scripts for the force constants", "known_error": "In our test of r²SCAN near 300 K on 44 crystals that are bonded in three dimensions, it lay typically 13% above single crystals' measured values and 50% above polycrystals', and one in ten was off by a factor of 2."}, "notes": ["The crystal is taken as perfectly ordered, and any mixing of its elements on one kind of site, as in a solid solution, would usually lower the conductivity, and greatly if their masses differ widely.", "The conductivity is a mean over directions, for the perfect lattice as it is at 0 K, whether or not that survives to this temperature.", "The force constants were fitted to the forces in 70 randomly displaced supercells, with Born charges found by perturbation theory with r²SCAN.", "The strongest bonds set the cubic forces' share, which says little of a loosely held atom.", "The carriers' medians are weighted by the heat that each mode carries, and that of the free path needn't be the product of the other two. These medians follow whichever modes still carry the heat, so more scattering can raise them.", "The carriers' speed along a direction is only its part that way, and the figures that name no direction are of the mean.", "Branches are counted from the lowest at each wavevector.", "The phonons' mesh has 243 wavevectors, and a listed mode's share of the heat is that of all its equivalent wavevectors together. The modes nearest Γ also stand for the longer waves that the mesh misses, so their shares, and those of the lowest frequencies, depend on the mesh.", "Tunnelling between branches is in the conductivity, and is left out of the shares of the heat and of the medians.", "An element's sites are numbered in the order in which the structure lists them.", "Wavevectors q are in the reciprocal axes of the conventional cell.", "The values leave out spin–orbit coupling.", "The remaining notes are on the crystal's structure and ground state.", "The gap in r²SCAN is typically 20 to 30% too narrow, by our tests."], "structure": {"cell": {"a": 13.354, "b": 5.501, "c": 5.324}, "sites": [["Sn", "2a", 0, 0.1231, 0], ["B", "4b", 0.1255, 0.6624, 0.2742], ["B", "4b", 0.2485, 0.1706, 0.2949], ["S", "2a", 0, 0.8109, 0.3895], ["S", "4b", 0.1277, 0.3321, 0.3823], ["S", "4b", 0.128, 0.7092, 0.9178], ["S", "4b", 0.2388, 0.8371, 0.4182]], "relaxed_in": "r²SCAN", "starting_structure": "a calculated one from the Alexandria database"}, "values": {"conductivity_W_per_m_K": 2.3, "conductivity_by_axis_W_per_m_K": {"a": 1.3, "b": 2.8, "c": 2.7}, "isotopically_pure_conductivity_W_per_m_K": 2.3, "conductivity_in_100_nm_grains_W_per_m_K": 1.8, "conductivity_by_axis_within_one_100_nm_grain_W_per_m_K": {"a": 1.1, "b": 2.2, "c": 2.2}, "frequency_below_which_heat_is_carried_in_100_nm_grains_cm-1": {"50%": 129, "90%": 338}, "percent_of_heat_by_the_lowest_three_branches_in_100_nm_grains": 34, "lattice_thermal_diffusivity_mm2_per_s": 0.98, "isochoric_heat_capacity_MJ_per_m3_K": 2.33, "heat_carriers": {"median_free_path_nm": 6.1, "median_speed_km_per_s": 2.6, "median_lifetime_ps": 3.7, "percent_of_heat_capacity_that_carries_half_the_heat": 0.93}, "heat_carriers_along_the_best_direction": {"median_speed_km_per_s": 2.2, "median_lifetime_ps": 4.3, "percent_of_heat_capacity_that_carries_half_the_heat": 0.4}, "heat_carriers_along_the_worst_direction": {"median_speed_km_per_s": 2.2, "median_lifetime_ps": 4.1, "percent_of_heat_capacity_that_carries_half_the_heat": 0.14}, "frequency_below_which_heat_is_carried_cm-1": {"50%": 68, "90%": 328}, "percent_of_heat_by_frequency_cm-1": {"0 to 50": 43, "50 to 100": 13, "100 to 150": 11, "150 to 200": 7, "200 to 250": 5, "250 to 300": 5, "300 to 350": 10, "350 to 400": 3, "over 400": 3}, "percent_of_heat_by_branch": {"1": 20, "2": 17, "3": 12, "4": 2, "5": 4, "6": 1, "7 to 72": 45}, "modes_that_carry_the_most_heat": [{"branch": 2, "at": "q = (0, 0, 1/9)", "equivalent_wavevectors": 2, "frequency_cm-1": 27, "speed_km_per_s": 3.6, "lifetime_ps": 50, "percent_of_heat": 5.3}, {"branch": 3, "at": "q = (0, 1/9, 0)", "equivalent_wavevectors": 2, "frequency_cm-1": 44, "speed_km_per_s": 5.8, "lifetime_ps": 20, "percent_of_heat": 5.2}, {"branch": 1, "at": "q = (0, 1/9, 1/9)", "equivalent_wavevectors": 4, "frequency_cm-1": 38, "speed_km_per_s": 3.5, "lifetime_ps": 25, "percent_of_heat": 4.2}, {"branch": 1, "at": "q = (0, 1/9, 0)", "equivalent_wavevectors": 2, "frequency_cm-1": 23, "speed_km_per_s": 3.2, "lifetime_ps": 49, "percent_of_heat": 4.0}, {"branch": 2, "at": "q = (0, 1/9, 0)", "equivalent_wavevectors": 2, "frequency_cm-1": 28, "speed_km_per_s": 3.9, "lifetime_ps": 34, "percent_of_heat": 3.9}, {"branch": 1, "at": "q = (0, 0, 1/9)", "equivalent_wavevectors": 2, "frequency_cm-1": 23, "speed_km_per_s": 3.1, "lifetime_ps": 39, "percent_of_heat": 3.0}, {"branch": 3, "at": "q = (0, 0, 1/9)", "equivalent_wavevectors": 2, "frequency_cm-1": 43, "speed_km_per_s": 5.0, "lifetime_ps": 13, "percent_of_heat": 2.7}, {"branch": 1, "at": "q = (1/3, 0, 0)", "equivalent_wavevectors": 2, "frequency_cm-1": 32, "speed_km_per_s": 3.4, "lifetime_ps": 18, "percent_of_heat": 2.2}], "heat_capacity_weighted_anharmonic_linewidth_percent_of_frequency": 2.5, "cubic_forces_at_classical_thermal_displacements_percent_of_harmonic": 18, "four_phonon_percent_of_heat_carrying_phonons_scattering": 14, "tunnelling_percent_of_conductivity": 19}, "ground_state": {"method": "r²SCAN", "program": "dft", "energy_above_hull_meV_per_atom": 16, "magnetic_order": "none"}, "notes_on_the_results": {"notes": ["The conductivity would be 21% higher without four-phonon scattering, and unchanged in the relaxation-time approximation.", "Our own correction for the longest sound waves, which phono3py's mesh samples poorly, gives 13% of the conductivity.", "The grains' walls are taken to scatter every phonon. The conductivity in grains includes 0.43 W/(m K) of tunnelling, which was calculated again with the walls' scattering added to the modes' widths. The values by axis within one grain include tunnelling.", "Tunnelling isn't calculated again for the mean values without four-phonon scattering and with one isotope of each element, but is held at 0.42 W/(m K).", "By the fitted force constants, the lowest optical mode at Γ is 59 cm⁻¹, with 86% of its kinetic energy on Sn and 11% on S; and the lowest mode of the waves that double the cell, at q = (1/2, 0, 0), is 43 cm⁻¹, with 62% of its kinetic energy on Sn and 33% on S (10% on S2). A mode can be low because its atoms are heavy, so these shares needn't show which atom is held most loosely.", "A separate calculation of its harmonic spectrum, by frozen waves, found no imaginary mode at its own wavevectors."]}, "run_times": {"this_property": ["Drawing of randomly displaced supercells: 2 s on 4 vCPUs (AMD EPYC).", "r²SCAN single point, 74 runs: from 7 s (96 atoms, 6 k-points) to 55 s (120 atoms, 20 k-points) on 16 vCPUs (AMD EPYC), summing to 22 min.", "r²SCAN DFPT permittivity and Born charges with their ground state (24 atoms, 36 k-points, further k-points of its own for the field's response): 24 s on 16 vCPUs (AMD EPYC).", "phono3py and FourPhonon, phonon Boltzmann transport with three-phonon scattering and randomly sampled four-phonon processes, after a fit of force constants to given forces (24 atoms, 243 three-phonon q-points): 8.2 min on 16 vCPUs (AMD EPYC).", "Together these used 8.0 vCPU-hours."]}}